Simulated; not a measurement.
{"formula": "NiPtCm2O6", "space_group": "P2_1/c", "property": "magnetic ground state among collinear orders", "method": {"name": "r²SCAN+U (U = 2.4 eV on Ni)", "program": "dft", "known_error": "On oxides and halides with a U in our tests, it told rightly whether a magnet has a net moment or is an antiferromagnet in 158 of 184, missed measured ordered moments by 0.3 μB on average, and gave an order to 10 of 11 that really have none."}, "notes": ["The moments are spins alone, and a site's is that within a sphere whose radius is about 0.4 of its atom's shortest bond.", "A label such as O1 counts that element's sites, in the structure's order.", "The values with spin–orbit coupling rest on a further run, with no atom moved and the spins started along c. All the others leave it out.", "Nearly all the compounds of Cm from which the hull is built are copies of like elements' compounds, so a missing competing phase is likelier than usual.", "In our tests on oxides, the gap in r²SCAN with a U missed measured ones by 0.5 eV on average, and was about as often too wide as too narrow.", "With spin–orbit coupling a gap in r²SCAN+U is usually too narrow, so it needn't be nearer the real one than the gap without."], "caution": "Some of these results are doubtful; see the notes after them.", "values": {"magnetic_order": "ferrimagnetic", "kind_of_order_is_decided_in_this_method": true, "net_moment_μB_per_formula_unit": 2.0, "magnetisation_T": 0.19, "site_moments_μB": {"Ni": 1.67, "Pt": 0.05, "Cm": [6.37, -6.37], "O1": 0.03, "O2": 0.04, "O3": 0.03}, "with_spin_orbit": {"sizes_of_spin_moments_μB": {"Ni": 1.67, "Cm": 6.19}, "net_spin_moment_μB_per_formula_unit": 1.99}, "without_it_on_the_same_k_points": {"sizes_of_spin_moments_μB": {"Ni": 1.67, "Cm": 6.36}, "net_spin_moment_μB_per_formula_unit": 2.0}, "list_of_orders": [{"order": "the ground state's order (spins opposed in half of the Cm–Ni pairs at 3.15 Å, half at 3.27 Å, half at 3.44 Å, all of the Cm–Cm pairs at 3.96 Å, none at 5.17 Å and none of the Ni–Ni pairs at 5.54 Å)", "energy_meV_per_magnetic_atom": -6.4}, {"order": "spins opposed in half of the Cm–Ni pairs at 3.15 Å, half at 3.27 Å, half at 3.44 Å, all of the Cm–Cm pairs at 3.96 Å, none at 5.17 Å and all of the Ni–Ni pairs at 5.54 Å", "energy_meV_per_magnetic_atom": -5.8}, {"order": "spins opposed in all of the Cm–Ni pairs at 3.15 Å, none at 3.27 Å, all at 3.44 Å, none of the Cm–Cm pairs at 3.96 Å, half at 5.17 Å and half of the Ni–Ni pairs at 5.54 Å", "energy_meV_per_magnetic_atom": -4.6}, {"order": "spins opposed in half of the Cm–Ni pairs at 3.15 Å, half at 3.27 Å, half at 3.44 Å, none of the Cm–Cm pairs at 3.96 Å, all at 5.17 Å and none of the Ni–Ni pairs at 5.54 Å", "energy_meV_per_magnetic_atom": -4.0}, {"order": "parallel spins", "energy_meV_per_magnetic_atom": 0}, {"order": "Cm opposed to Ni (spins opposed in all of the Cm–Ni pairs at 3.15 Å, all at 3.27 Å, all at 3.44 Å, none of the Cm–Cm pairs at 3.96 Å, none at 5.17 Å and none of the Ni–Ni pairs at 5.54 Å)", "energy_meV_per_magnetic_atom": 0.1}]}, "structure": {"cell": {"a": 5.411, "b": 5.743, "c": 9.465, "beta": 124.8}, "sites": [["Ni", "2a", 0, 0, 0], ["Pt", "2d", 0.5, 0, 0.5], ["Cm", "4e", 0.2302, 0.0684, 0.7494], ["O", "4e", 0.143, 0.1959, 0.4478], ["O", "4e", 0.2577, 0.7014, 0.4464], ["O", "4e", 0.3566, 0.0325, 0.2512]], "relaxed_in": "r²SCAN+U (U = 2.4 eV on Ni)", "starting_structure": "a guess, made by putting other elements into another crystal's structure, with its cell estimated from like compounds, by learned potentials and a fit to DFT's volumes"}, "ground_state": {"method": "r²SCAN+U", "program": "dft", "energy_above_hull_meV_per_atom": 0}, "notes_on_the_results": {"notes": ["By their coarse meshes of k-points, the list's energies can be several meV off.", "Spins are opposed in half of the Cm–Ni pairs at 3.15 Å and in half at 3.27 Å. The pairs that O bridges at over 140° are Cm–O–Cm at 5.17 Å (156 to 157°), all parallel.", "This is the lowest state found from 19 collinear starts. The list's distances and energies, per Ni or Cm atom, are from rougher runs with fewer k-points, on the structure relaxed from parallel spins. With the full k-points, and relaxed only where that promised a gain, this state lies 6.4 meV per Ni or Cm atom below parallel spins. Relaxing this order promised next to no gain, so its structure is the one to which the parallel start relaxed. The list leaves out further states, from −4.2 up."]}}